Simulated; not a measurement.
{"property": "how strain changes a hop's barrier", "host": "hexagonal La2O3", "formula": "La2O3", "defect": "an interstitial Na", "symbol": "Na_i", "method": "Plane-wave PAW DFT, in a supercell of 120 sites with one k-point away from Γ, Gaussian smearing of 0.01 eV and no symmetry, at 0 K and without vibrations, dispersion or spin–orbit coupling. The starts are the lowest form and the highest saddle of the lowest path for long-range travel that a search with elastic bands had found in r²SCAN, without strain and with an older build. r²SCAN relaxed the atoms to 0.005 eV/Å without strain, and to 0.01 at each strain of the series. The saddle, to twice those forces, came from a minimum-mode search that tested its curvature and order once but not its ends, and was mostly followed by relaxations across that mode and our own Newton steps along it. HSE06 and PBEsol each moved the atoms again, without strain. Each method has its own lattice and elastic constants, and its cutoff's middle is 570 eV in r²SCAN, 510 eV in HSE06 and 510 eV in PBEsol. Each relaxed cell was searched for lower electronic states. A strained one starts from the unstrained structure and magnetic order, so another form may come lower under strain. Dipoles come from the stress less the perfect supercell's, averaged over the defect's own symmetry. Charged formation energies have Kumagai and Oba's correction, with r²SCAN's static permittivity and its slope in the strain. Their dipoles take the band edge's own slope, in place of the program's estimated offset. A barrier is a plain difference of energies.", "known_error": "This kind missed its check against measurements. The main methods missed five measured migration volumes, all small, by 93% of their mean size on average. Only one was in a host with a gap, germanium, where r²SCAN has the right sign but over twice the size. No saddle's anisotropy was checked. A migration volume can depend on the supercell's size, mostly in oxides and Ge. In r²SCAN a larger supercell changed 13 of 77 migration volumes by over 10% and 0.5 Å³, with a median of 19% among those. Ten of them were among the 32 in oxides, and two among the five in Ge.", "definitions": "Strain and stress are positive in tension. The conventional cell's a lies along x and its b in the plane of x and y, and tensors are listed as xx, yy, zz, yz, xz and xy. The elastic dipole is minus the formation energy's slope in the strain, with the atoms' chemical potentials fixed. The relaxation volume is that energy's slope in the pressure, where 1 Å³ is 6.24 meV/GPa. It's the crystal's change of volume at a fixed number of sites. An atom's listed neighbours are only its nearest, and may leave out bonds that are over about a tenth longer. A charged defect's values depend on where its electrons go, and have the Fermi level tied to the valence band's top unless they name the conduction band. Where a strain splits either edge, dipoles and slopes take its mean. In this host two valleys of the valence band's top are nearly level, so its slope is a blend of theirs. The barrier is the saddle's energy over the lowest form's, which needn't lie beside it, and leaves out the defect's formation. The migration dipole is the saddle's less the mean over the lowest form's orientations, and a positive migration volume means that pressure raises the barrier. Under biaxial strain the crystal is a film on the named plane with a free face, and under uniaxial stress a bar along the named direction with free sides, both by linear elasticity. Slopes are for the printed orientation under each equivalent plane or direction. The series takes at each sign the one that lowers the energy most, as if the defect could turn, and does so for the form and the saddle separately, so it gives the easiest copy of this hop, which needn't be enough for long-range travel. The barrier's slopes hold only while a strain splits the lowest form's orientations by less than kT.", "notes": ["This charge needn't be the stable one at a given Fermi level.", "Without strain, one such path runs only within one plane, or any equivalent one, and the search found none as low that spreads further.", "At a biaxial strain of -2% in r²SCAN, the saddle may have changed its form, as an atom moved 0.44 Å.", "At a biaxial strain of -1% in r²SCAN, the saddle may have changed its form, as an atom moved 0.47 Å."], "host_crystal": {"space_group": "P-3m1", "a_b_c_Å": {"r²SCAN": [3.935, 3.935, 6.127], "HSE06": [3.919, 3.919, 6.139], "PBEsol": [3.906, 3.906, 6.041]}, "volume_per_atom_Å3": {"r²SCAN": 16.43, "HSE06": 16.33, "PBEsol": 15.97}, "bulk_modulus_GPa": {"r²SCAN": 116, "HSE06": 117, "PBEsol": 117}, "elastic_constants_in_r²SCAN_GPa": {"C11": 212, "C12": 127, "C13": 85, "C14": 31, "C24": -31, "C33": 134, "C44": 64, "C56": 31, "C66": 43}, "band_gap_eV": {"r²SCAN": 4.23, "HSE06": 5.28, "PBEsol": 3.77}, "gap_under_pressure_meV_per_GPa": {"r²SCAN": 1.8, "HSE06": 5.2, "PBEsol": 2.1}}, "lowest_form": {"charge": 1, "net_spin_μB": 0, "structure_in_r²SCAN": {"point_group_within_0.1_Å": "-3m", "in_words": "One Na lies between the sites, with 6 O at 2.39 Å and 6 La at 2.89 Å.", "nearest_atoms_Å": ["Na 0.00 0.00 0.00", "O 1.92 -1.11 0.91", "O 1.92 1.10 -0.91", "O 0.00 -2.21 -0.90", "O 0.00 2.21 0.90", "O -1.92 -1.11 0.91", "O -1.92 1.10 -0.91", "La -2.06 1.19 1.64", "La 2.06 -1.19 -1.64", "La 0.00 2.38 -1.64", "La -2.06 -1.19 -1.64", "La 2.06 1.19 1.64", "La 0.00 -2.38 1.64"]}, "Bader_charges_and_volumes_in_r²SCAN": "Na +0.83 e and 6.8 Å³; the perfect host's La +2.09 e and 18.8 Å³; the perfect host's O -1.39 e and 14.8 Å³", "elastic_dipole_eV": {"r²SCAN": [3.5, 3.5, 5.6, 0.0, 0.0, 0.0], "HSE06": [4.2, 4.2, 5.5, 0.0, 0.0, 0.0], "PBEsol": [5.1, 5.1, 4.4, 0.0, 0.0, 0.0]}, "relaxation_volume_Å3": {"r²SCAN": 6.7, "HSE06": 6.8, "PBEsol": 6.4}, "relaxation_volume_with_the_Fermi_level_at_the_conduction_band_Å3": {"r²SCAN": 7.0, "HSE06": 7.6, "PBEsol": 6.7}}, "saddle": {"charge": 1, "net_spin_μB": 0, "structure_in_r²SCAN": {"point_group_within_0.1_Å": "m", "in_words": "One Na has 3 O at 2.03 to 2.13 Å, 1 La at 2.54 Å and 2 La at 2.84 to 2.85 Å, and lies 0.96 Å from a site of O, which in the perfect crystal has 4 neighbours at a mean 2.39 Å. One O has 1 Na at 2.03 Å and 4 La at 2.39 to 2.48 Å, and lies 1.17 Å from a site of O, which in the perfect crystal has 4 neighbours at a mean 2.39 Å. The host's other largest moves are La by 0.83 Å, O by 0.41 Å, O by 0.38 Å and O by 0.37 Å.", "nearest_atoms_Å": ["O 0.21 0.12 -0.99", "Na -0.21 -0.12 0.99", "O 0.26 -1.93 2.01", "O -1.54 1.22 1.98", "La 2.25 1.30 -0.59", "La 0.29 -2.32 -0.75", "La -1.87 1.44 -0.72", "La 0.21 0.17 -3.46", "La 0.31 0.23 3.45", "O 1.88 1.10 1.86", "O -2.07 -1.16 -2.14", "O 2.51 -1.18 -2.07"]}, "Bader_charges_and_volumes_in_r²SCAN": "Na +0.82 e and 7.2 Å³; O -1.40 e and 13.2 Å³", "elastic_dipole_eV": {"r²SCAN": [7.4, 8.8, 21.5, 0.5, 0.8, -1.2], "HSE06": [8.4, 9.8, 21.6, 0.5, 0.9, -1.2], "PBEsol": [8.8, 10.1, 21.2, 0.5, 0.8, -1.1]}, "relaxation_volume_Å3": {"r²SCAN": 23.0, "HSE06": 22.9, "PBEsol": 23.4}, "relaxation_volume_with_the_Fermi_level_at_the_conduction_band_Å3": {"r²SCAN": 23.3, "HSE06": 23.8, "PBEsol": 23.7}}, "hop": {"largest_moves_between_its_ends": "Na by (2.0, 1.1, -0.1) Å, O by (0.1, 0.0, -1.2) Å and La by (-0.1, -0.1, 0.8) Å", "barrier_eV": {"r²SCAN": 1.62, "HSE06": 1.53, "PBEsol": 1.69}, "migration_dipole_eV": {"r²SCAN": [3.9, 5.3, 15.9, 0.5, 0.8, -1.2], "HSE06": [4.2, 5.6, 16.1, 0.5, 0.9, -1.2], "PBEsol": [3.7, 5.0, 16.8, 0.5, 0.8, -1.1]}, "migration_volume_Å3": {"r²SCAN": 16.3, "HSE06": 16.2, "PBEsol": 17.0}, "slopes_of_the_barrier": {"meV_per_%_of_biaxial_strain": {"(0 0 1)": {"r²SCAN": 110, "HSE06": 96, "PBEsol": 130}}, "meV_per_%_of_strain_under_uniaxial_stress": {"[1 0 0], [1 1 0]": {"r²SCAN": 36, "HSE06": 33, "PBEsol": 40}, "[0 1 0]": {"r²SCAN": -9, "HSE06": -17, "PBEsol": -2}}}, "classical_rates_with_an_assumed_prefactor_of_1e13_per_s": {"at_400_°C": {"log10_of_hops_per_s": {"r²SCAN": 0.9, "HSE06": 1.6, "PBEsol": 0.4}, "factor_at_1_GPa_of_pressure": {"r²SCAN": 0.17, "HSE06": 0.18, "PBEsol": 0.16}, "range_of_the_methods_in_decades": 1.2}}}, "agreement_of_the_methods": "Each of the defect's volumes and slopes has 3 methods. Of the 8 that aren't close to zero, they agree on every sign, and their range is a median 9% of the largest size.", "series_in_r²SCAN": {"hydrostatic_pressure": {"volume_change_%": [-1.5, 0.0, 1.5], "pressure_GPa": [1.79, 0.0, -1.68], "lowest_form": {"mean_distance_from_Na_to_its_6_nearest_O_Å": [2.385, 2.391, 2.398]}, "saddle": {"mean_distance_from_Na_to_its_3_nearest_O_Å": [2.087, 2.099, 2.114]}, "barrier_eV": [1.804, 1.623, 1.449]}, "biaxial_strain_on_(0 0 1)": {"strain_%": [-2.0, -1.0, 0.0, 1.0, 2.0], "stress_GPa": [-5.02, -2.41, 0.0, 2.2, 4.2], "volume_change_per_unit_strain": 0.73, "lowest_form": {"mean_distance_from_Na_to_its_6_nearest_O_Å": [2.348, 2.369, 2.391, 2.414, 2.436]}, "saddle": {"mean_distance_from_Na_to_its_3_nearest_O_Å": [2.143, 2.169, 2.099, 2.106, 2.12]}, "barrier_eV": [1.315, 1.479, 1.623, 1.725, 1.813]}, "uniaxial_stress_along_[1 0 0]_unless_another_is_named": {"strain_%": [-1.0, 0.0, 1.0], "stress_GPa": [-0.89, 0.0, 0.87], "volume_change_per_unit_strain": 0.14, "lowest_form": {"mean_distance_from_Na_to_its_6_nearest_O_Å": [2.387, 2.391, 2.395]}, "saddle": {"direction": ["[1 0 0]", null, "[0 1 0]"], "mean_distance_from_Na_to_its_3_nearest_O_Å": [2.101, 2.099, 2.104]}, "barrier_eV": [1.584, 1.623, 1.606]}}, "run_times": ["r²SCAN relaxation and search for lower states of the perfect supercell, in the DFT code (120 atoms): 177 s on 8 vCPUs (AMD EPYC).", "r²SCAN relaxation and search for lower states, in the DFT code (121 atoms): 179 s on 8 vCPUs (AMD EPYC).", "r²SCAN relaxations and searches for lower states under strain of the perfect supercell, in the DFT code, 4 runs (120 atoms): 318 to 698 s each on 8 vCPUs (AMD EPYC).", "r²SCAN relaxations and searches for lower states under strain, in the DFT code (121 atoms): 1,621 s on 8 vCPUs (AMD EPYC).", "r²SCAN saddle search and search for lower states, in the DFT code (121 atoms): 692 s on 8 vCPUs (AMD EPYC).", "r²SCAN saddle searches and searches for lower states under strain, in the DFT code (121 atoms): 4,222 s on 8 vCPUs (AMD EPYC).", "HSE06 relaxation and search for lower states of the perfect supercell, in the DFT code (120 atoms): 48 s on one H200.", "HSE06 relaxation and search for lower states, in the DFT code (121 atoms): 37 s on one H200.", "HSE06 saddle search and search for lower states, in the DFT code (121 atoms): 54 s on one H200.", "PBEsol relaxation and search for lower states of the perfect supercell, in the DFT code (120 atoms): 154 s on 8 vCPUs (AMD EPYC).", "PBEsol relaxation and search for lower states, in the DFT code (121 atoms): 218 s on 8 vCPUs (AMD EPYC).", "PBEsol saddle search and search for lower states, in the DFT code (121 atoms): 246 s on 8 vCPUs (AMD EPYC)."]}